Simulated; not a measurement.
{"formula": "In6Ga2Sn", "space_group": "C2/m", "property": "relaxed structure and formation energy", "method": {"name": "r²SCAN", "program": "dft", "known_error": "On alloys and other crystals with few anions or none in our tests, it missed measured formation enthalpies by 0.05 eV per atom and volumes by 1.5% on average. Its competing phases and elements may have used any of our builds. Put on one zero, their energies agreed within 0.13 meV per atom in nine of ten, but about one magnetic run in fifty ended in another state."}, "notes": ["DFT took every step of the relaxation. No distortion of lower symmetry was looked for, except any that an order of spins or orbitals brings, so the crystal may be unstable against one.", "The hull is built from a list of measured and predicted phases of these elements, in the same method. Most of those were relaxed by a learned potential and then loosely by DFT, which in a few left the potential's cell as it was.", "The states at the Fermi level are averaged over about 0.1 eV.", "A label such as In1 counts that element's sites, in the structure's order.", "The formation energy is relative to tetragonal In, α-Ga and grey Sn.", "Our list of phases has no other structure of this formula, so none was compared.", "r²SCAN puts grey tin, the reference for Sn, about 0.1 eV per atom too far below white tin, the metal (against the real difference in Mehl et al., arXiv:2010.07168). So a metal's formation energy can be about 0.1 eV too high for each Sn atom, as our fit to measured intermetallics also finds, with a wide scatter. That changes its energy above the hull only where elemental Sn is a competing phase."], "caution": "Some of these results are doubtful; see the notes after them.", "structure": {"cell": {"a": 14.012, "b": 3.422, "c": 10.704, "beta": 117.84}, "sites": [["In", "4i", 0.0275, 0, 0.7132], ["In", "4i", 0.2552, 0, 0.1237], ["In", "4i", 0.3423, 0, 0.4601], ["Ga", "4i", 0.3525, 0, 0.747], ["Sn", "2a", 0, 0, 0]], "relaxed_in": "r²SCAN", "before_relaxation": {"source": "a calculated one from the Alexandria database", "space_group": "C2/m", "cell": {"a": 13.589, "b": 3.453, "c": 10.939, "beta": 114.85}, "sites": [["In", "4i", 0.0261, 0, 0.7042], ["In", "4i", 0.2598, 0, 0.124], ["In", "4i", 0.3374, 0, 0.4529], ["Ga", "4i", 0.3582, 0, 0.7499], ["Sn", "2a", 0, 0, 0]]}}, "values": {"formation_energy_eV_per_atom": 0.079, "energy_above_hull_meV_per_atom": 92, "cohesive_energy_eV_per_atom": 2.51, "band_gap_eV": 0.0, "states_at_fermi_level_per_eV_per_atom": 0.46, "unenhanced_sommerfeld_coefficient_mJ_per_K2_per_mol_of_atoms": 1.08, "density_g_per_cm3": 6.93, "volume_Å3_per_atom": 25.22, "magnetic_order": "none", "formation_energy_with_spin_orbit_eV_per_atom": 0.079, "band_gap_with_spin_orbit_eV": 0.0, "states_at_fermi_level_with_spin_orbit_per_eV_per_atom": 0.45, "dimensions_of_bonding": 3, "is_polar": false, "nearest_neighbours_Å": {"In–Ga": 3.01, "Ga–Sn": 3.05}, "neighbours": {"In1": "2 Ga at 3.15 Å, 8 In at 3.21 to 3.59 Å and 1 Sn at 3.27 Å", "In2": "2 Ga at 3.01 Å, 7 In at 3.10 to 3.42 Å and 1 Sn at 3.18 Å", "In3": "3 Ga (1 at 3.01 and 2 at 3.11 Å) and 9 In at 3.22 to 3.59 Å", "Ga": "7 In (3 at 3.01, 2 at 3.11 and 2 at 3.15 Å) and 2 Sn at 3.05 Å", "Sn": "4 Ga at 3.05 Å, 4 In (2 at 3.18 and 2 at 3.27 Å) and 2 Sn at 3.42 Å"}, "shortest_distances_of_other_pairs_Å": {"Ga–Ga": 3.42}, "lowest_mixture_of_other_formulas": [{"formula": "In", "space_group": "Cmce", "share_of_atoms": 0.667, "formation_energy_eV_per_atom": -0.019, "lies_below_the_elements_reference": true, "structure_is_by_analogy": true}, {"formula": "Ga", "share_of_atoms": 0.222}, {"formula": "Sn", "share_of_atoms": 0.111}], "energy_above_that_mixture_meV_per_atom": 92, "lower_form_from_a_second_start": {"space_group": "C2/m", "cell": {"a": 13.437, "b": 3.122, "c": 11.387, "beta": 109.04}, "sites": [["In", "4i", 0.0388, 0, 0.7527], ["In", "4i", 0.2349, 0, 0.1221], ["In", "4i", 0.3764, 0, 0.45], ["Ga", "4i", 0.3241, 0, 0.6783], ["Sn", "2a", 0, 0, 0]]}}, "notes_on_the_results": {"notes": ["The values with spin–orbit coupling rest on a further run, with no atom moved. All the others leave it out. The coupling's change in the states at the Fermi level is only rough, above all near a band's edge, since its tetrahedra aren't corrected for the bands' curvature.", "In a separate calculation of its elastic constants at 0 K, a strain lowered the structure's energy, so it came out mechanically unstable. These values are for it undistorted.", "Started from a learned potential's guess instead, DFT relaxes the crystal into another form, with space group C2/m and 25.09 Å³ per atom, which is 9 meV per atom lower, and which the energy above the hull doesn't count.", "Neighbours in that form: In1 has 1 Sn at 3.03 Å, 6 In (2 at 3.12, 2 at 3.28 and 2 at 3.30 Å) and 2 Ga at 3.14 Å. In2 has 1 Sn at 3.01 Å, 2 Ga at 3.07 Å and 6 In (2 at 3.12, 2 at 3.30 and 2 at 3.33 Å). In3 has 3 Ga (1 at 2.91 and 2 at 3.04 Å) and 5 In (2 at 3.12, 1 at 3.14 and 2 at 3.28 Å). Ga has 7 In at 2.91 to 3.14 Å and 2 Ga at 3.12 Å. Sn has 4 In (2 at 3.01 and 2 at 3.03 Å) and 2 Sn at 3.12 Å. The shortest Ga–Sn distance is 3.97 Å.", "The other values and the later notes are of the crystal, and not of that form.", "No moments survive from a start with parallel spins."]}, "run_times": {"relaxation_and_ground_state": ["The learned potential PET-MAD, first guess at the structure, which DFT may not use (9 atoms): 13 s on 4 vCPUs (AMD EPYC).", "r²SCAN single point, 4 runs (9 atoms): from 13 s (144 k-points, light settings) to 18 s (54 k-points, spin-polarised) on 4 vCPUs (AMD EPYC), summing to 62 s.", "r²SCAN single point, 4 runs (9 atoms): from 8 s (144 k-points, spin-polarised, light settings) to 13 s (432 k-points) on 16 vCPUs (AMD EPYC), summing to 42 s.", "r²SCAN relaxation, 5 runs (9 atoms): from 12 s (80 k-points, 5 steps) to 56 s (432 k-points, 14 steps) on 16 vCPUs (AMD EPYC), summing to 2.5 min.", "r²SCAN single point with band energies (9 atoms, 225 k-points, bands at 283 k-points): 16 s on 16 vCPUs (AMD EPYC).", "r²SCAN single point with density of states (9 atoms, 108 k-points, 864-point k-mesh for the density of states): 12 s on 16 vCPUs (AMD EPYC).", "r²SCAN+SOC single point with density of states (9 atoms, 108 k-points, 864-point k-mesh for the density of states): 39 s on 16 vCPUs (AMD EPYC).", "Together these used 75 vCPU-minutes."]}}